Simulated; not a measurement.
{"formula": "Cu2MnSiTe4", "space_group": "I-42m", "property": "lattice thermal conductivity", "of": {"temperature_K": 300}, "method": {"name": "the phonons' Boltzmann equation with three-phonon, four-phonon and isotope scattering but none by spins, and wave-like tunnelling between branches, on forces from r²SCAN+rVV10", "program": "The DFT code, phono3py 4.13 and FourPhonon 1.3, with our own scripts for the force constants", "known_error": "In our test of r²SCAN near 300 K on 44 crystals that are bonded in three dimensions, it lay typically 13% above single crystals' measured values and 50% above polycrystals', and one in ten was off by a factor of 2. None of those was a metal or a magnet, or held hydrogen."}, "notes": ["The crystal is taken as perfectly ordered, and any mixing of its elements on one kind of site, as in a solid solution, would usually lower the conductivity, and greatly if their masses differ widely.", "The conductivity is a mean over directions, for the perfect lattice as it is at 0 K, whether or not that survives to this temperature.", "The force constants were fitted to the forces in 68 randomly displaced supercells, with Born charges found by perturbation theory with PBEsol+U, on the crystal as relaxed in that, with a U of 3.9 eV on Mn.", "The strongest bonds set the cubic forces' share, which says little of a loosely held atom.", "The carriers' medians are weighted by the heat that each mode carries, and that of the free path needn't be the product of the other two. These medians follow whichever modes still carry the heat, so more scattering can raise them.", "Branches are counted from the lowest at each wavevector.", "The phonons' mesh has 1,210 wavevectors, and a listed mode's share of the heat is that of all its equivalent wavevectors together. The modes nearest Γ also stand for the longer waves that the mesh misses, so their shares, and those of the lowest frequencies, depend on the mesh. The four-phonon rates are sampled at random, so the lifetime and share of a mode that is scattered mostly that way can be far off.", "Tunnelling between branches is in the conductivity, and is left out of the shares of the heat and of the medians.", "The grains' walls are taken to scatter every phonon. The values by axis within one grain include tunnelling.", "The heat capacity and the diffusivity too are the vibrations' alone.", "Wavevectors q are in the reciprocal axes of the conventional cell.", "The values leave out spin–orbit coupling.", "The remaining notes are on the crystal's structure and ground state.", "Without a U, the gap in r²SCAN+rVV10 of a compound with moments on an open d shell can be several times too narrow.", "With spin–orbit coupling a gap in r²SCAN+rVV10 is usually too narrow, so it needn't be nearer the real one than the gap without.", "r²SCAN+rVV10 can choose the wrong magnetic order, or give one to a crystal that really has none."], "structure": {"cell": {"a": 6.048, "c": 11.737}, "sites": [["Cu", "4d", 0, 0.5, 0.25], ["Mn", "2a", 0, 0, 0], ["Si", "2b", 0, 0, 0.5], ["Te", "8i", 0.2368, 0.2368, 0.3687]], "relaxed_in": "r²SCAN+rVV10", "starting_structure": "a calculated one from the Materials Project"}, "values": {"conductivity_W_per_m_K": 6.3, "conductivity_by_axis_W_per_m_K": {"a": 6.7, "b": 6.7, "c": 5.6}, "isotopically_pure_conductivity_W_per_m_K": 6.4, "conductivity_in_100_nm_grains_W_per_m_K": 3.0, "conductivity_by_axis_within_one_100_nm_grain_W_per_m_K": {"a": 3.2, "b": 3.2, "c": 2.5}, "frequency_below_which_heat_is_carried_in_100_nm_grains_cm-1": {"50%": 44, "90%": 96}, "percent_of_heat_by_the_lowest_three_branches_in_100_nm_grains": 59, "lattice_thermal_diffusivity_mm2_per_s": 4.3, "isochoric_heat_capacity_MJ_per_m3_K": 1.46, "heat_carriers": {"median_free_path_nm": 110, "median_speed_km_per_s": 1.9, "median_lifetime_ps": 59, "percent_of_heat_capacity_that_carries_half_the_heat": 0.76}, "frequency_below_which_heat_is_carried_cm-1": {"50%": 30, "90%": 72}, "percent_of_heat_by_frequency_cm-1": {"0 to 20": 29, "20 to 30": 22, "30 to 40": 16, "40 to 50": 11, "50 to 60": 5, "60 to 70": 6, "70 to 80": 3, "80 to 90": 2, "90 to 100": 2, "over 100": 4}, "percent_of_heat_by_branch": {"1": 30, "2": 29, "3": 20, "4": 2, "5": 3, "6": 5, "7 to 24": 11}, "modes_that_carry_the_most_heat": [{"branch": 3, "at": "q = (1/11, 0, 0)", "equivalent_wavevectors": 4, "frequency_cm-1": 18, "speed_km_per_s": 3.6, "lifetime_ps": 190, "percent_of_heat": 4.5}, {"branch": 2, "at": "q = (1/11, 0, 0)", "equivalent_wavevectors": 4, "frequency_cm-1": 12, "speed_km_per_s": 2.2, "lifetime_ps": 490, "percent_of_heat": 4.4}, {"branch": 1, "at": "q = (1/11, 0, 0)", "equivalent_wavevectors": 4, "frequency_cm-1": 11, "speed_km_per_s": 2.2, "lifetime_ps": 400, "percent_of_heat": 3.6}, {"branch": 3, "at": "q = (1/11, 0, 1/5)", "equivalent_wavevectors": 8, "frequency_cm-1": 30, "speed_km_per_s": 3.8, "lifetime_ps": 75, "percent_of_heat": 3.5}, {"branch": 1, "at": "q = (1/11, 0, 1/5)", "equivalent_wavevectors": 8, "frequency_cm-1": 12, "speed_km_per_s": 1.6, "lifetime_ps": 400, "percent_of_heat": 3.3}, {"branch": 2, "at": "q = (1/11, 0, 1/5)", "equivalent_wavevectors": 8, "frequency_cm-1": 18, "speed_km_per_s": 2.2, "lifetime_ps": 150, "percent_of_heat": 2.6}, {"branch": 3, "at": "q = (1/11, 1/11, 0)", "equivalent_wavevectors": 4, "frequency_cm-1": 28, "speed_km_per_s": 3.9, "lifetime_ps": 110, "percent_of_heat": 2.5}, {"branch": 3, "at": "q = (0, 0, 1/5)", "equivalent_wavevectors": 2, "frequency_cm-1": 21, "speed_km_per_s": 3.6, "lifetime_ps": 160, "percent_of_heat": 2.2}], "heat_capacity_weighted_anharmonic_linewidth_percent_of_frequency": 1.3, "cubic_forces_at_classical_thermal_displacements_percent_of_harmonic": 21, "four_phonon_percent_of_heat_carrying_phonons_scattering": 17, "tunnelling_percent_of_conductivity": 1}, "ground_state": {"method": "r²SCAN+rVV10", "program": "dft", "energy_above_hull_meV_per_atom": 23, "magnetic_order": "antiferromagnetic"}, "notes_on_the_results": {"notes": ["The forces are those of the antiferromagnetic state that was calculated, at 0 K. Its spins then have less symmetry than the crystal, so the fit averages the force constants over their domains, and misses the harmonic forces by 0.9%. Heat that the spins carry is left out, and so is their scattering of phonons. That scattering would lower the lattice's part, above all where the spins are disordered. In our test at 300 K, MnF₂, MnO and MnTe, and NiO and Fe₂O₃ with a U, came out at 0.7 to 1.4 times their measured conductivities, but Cr₂O₃ at 3.4 times.", "The conductivity would be 23% higher without four-phonon scattering, and 1% lower in the relaxation-time approximation.", "Our own correction for the longest sound waves, which phono3py's mesh samples poorly, gives 14% of the conductivity.", "By the fitted force constants, the lowest optical mode at Γ is 48 cm⁻¹, moving the atoms mostly perpendicular to c, with 62% of its kinetic energy on Te, 20% on Cu and 16% on Mn; and the lowest mode of the waves that double the cell, at q = (1/2, 1/2, 0), is 36 cm⁻¹, moving the atoms mostly perpendicular to c, with 62% of its kinetic energy on Te and 38% on Cu. Under 40 cm⁻¹ the fit can be off by tens of cm⁻¹, and can hide a weak instability. A mode can be low because its atoms are heavy, so these shares needn't show which atom is held most loosely.", "A separate calculation of its harmonic spectrum, by frozen waves, found no imaginary mode at its own wavevectors."]}, "run_times": {"this_property": ["Drawing of randomly displaced supercells: 1 s on 4 vCPUs (AMD EPYC).", "r²SCAN+rVV10 single point, 72 runs (spin-polarised): from 28 s (64 atoms, 3 k-points) to 2.7 min (80 atoms, 16 k-points) on 16 vCPUs (AMD EPYC), summing to 73 min.", "PBEsol+U single point (16 atoms, 24 k-points, spin-polarised): 20 s on 4 vCPUs (AMD EPYC).", "PBEsol+U single point, 2 runs (16 atoms, spin-polarised): 19 s (98 k-points) and 23 s (120 k-points) on 16 vCPUs (AMD EPYC).", "PBEsol+U relaxation (16 atoms, 60 k-points, spin-polarised, 5 steps): 16 s on 16 vCPUs (AMD EPYC).", "PBEsol+U single point with band energies, 2 runs (16 atoms, 98 k-points, spin-polarised): 23 s (bands at 5 k-points) and 51 s (bands at 102 k-points) on 16 vCPUs (AMD EPYC).", "PBEsol+U DFPT permittivity and Born charges with their ground state (16 atoms, 98 k-points, 196-point k-mesh for the density and further k-points of its own for the field's response, spin-polarised): 4.2 min on 32 vCPUs (AMD EPYC).", "phono3py and FourPhonon, phonon Boltzmann transport with three-phonon scattering and randomly sampled four-phonon processes, after a fit of force constants to given forces (8 atoms, 1,210 three-phonon q-points): 2.9 min on 16 vCPUs (AMD EPYC).", "Together these used 23 vCPU-hours."]}}